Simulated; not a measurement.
{"formula": "KSbTeO6", "space_group": "P312", "property": "Mössbauer parameters", "of": {"nucleus": "121Sb"}, "method": {"name": "r²SCAN", "program": "dft", "known_error": "In our tests its isomer shifts missed 16 measured ones by 0.5 mm/s on average, and its quadrupole couplings missed 83 measured ones of various elements, three of them Sb's, by 10% in the median."}, "notes": ["The parameters are for atoms at rest. Velocities are for the γ ray of 37.13 keV. The coupling is eQVzz, for the ground level's tabulated quadrupole moment Q of −543 mb (Stone, IAEA, INDC(NDS)-0833, 2021).", "The isomer shift is against InSb, from the density at the nucleus by a straight line that is fitted to the measured shifts of 16 sites. In our tests that line put InSb itself at +0.47 mm/s, and not at zero. How well it ranks similar crystals hasn't been tested.", "Spin–orbit coupling is left out, which can move the gradients at and beside Sb and Te. In our tests it moved some heavy elements' by next to nothing, and Bi's in Bi₂Se₃ by over half.", "The remaining notes are on the crystal's structure and ground state.", "The gap in r²SCAN is typically 20 to 30% too narrow, by our tests."], "values": {"sites": {"Sb": {"isomer_shift_mm_per_s": 7.81, "quadrupole_coupling_mm_per_s": -2.19, "Vzz_1e21_V_per_m2": 5.0, "asymmetry": 0, "Vzz_axis": "along c"}}}, "structure": {"cell": {"a": 5.247, "c": 5.983}, "sites": [["K", "1a", 0, 0, 0], ["Sb", "1d", "1/3", "2/3", 0.5], ["Te", "1f", "2/3", "1/3", 0.5], ["O", "6l", 0.3867, 0.0083, 0.6836]], "relaxed_in": "r²SCAN", "starting_structure": "a guess, made by putting other elements into a known structure and scaling its cell"}, "ground_state": {"method": "r²SCAN", "program": "dft", "energy_above_hull_meV_per_atom": 0, "magnetic_order": "none"}, "notes_on_the_results": {"notes": ["By Löwdin's projections, Sb's valence shell holds 1.00 s and 1.75 p electrons, of which the p orbital along the axis of Vzz holds 0.57 electrons, and the two across it 0.59 each on average. These counts move charge from anions to cations, so they compare only between sites with like neighbours, and to about 0.03 electron. In our tests an imbalance of under 0.2 electron followed the gradient poorly. In a few test crystals an s electron was worth about −19 mm/s of shift, and a p electron +1."]}, "run_times": {"this_property": ["r²SCAN single point with electric field gradients (9 atoms, 7×7×7 k-mesh): 15 s on 4 vCPUs (Intel Xeon).", "r²SCAN single point (9 atoms, 7×7×7 k-mesh): 15 s on 4 vCPUs (Intel Xeon).", "Together these used 2.0 vCPU-minutes."]}}